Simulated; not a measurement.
{"formula": "RbCdF3", "space_group": "R-3c", "property": "refractive index and optical absorption", "method": {"name": "r²SCAN by independent particles, moved to HSE06's gap, without excitons, local fields, phonons or spin–orbit coupling", "program": "dft", "known_error": "In our tests on 54 crystals with direct gaps over 1.2 eV, it missed the refractive index measured below the gap by 3% on average, while Abbe numbers were about a quarter too high, and absorption near the edge was often only half the measured."}, "notes": ["The onsets rest on HSE06's gap, which is too narrow in such halides, and leave out excitons, which lower a real edge and so take back part of that error. In our tests on five, that gap lay from 1.5 eV under the measured edge of absorption to 0.3 above it.", "The remaining notes are on the crystal's structure and ground state.", "The gap of a halide in r²SCAN is typically 25 to 35% too narrow, by our tests."], "structure": {"cell": {"a": 6.252, "c": 15.18}, "sites": [["Rb", "6a", 0, 0, 0.25], ["Cd", "6b", 0, 0, 0], ["F", "18e", 0.4673, 0, 0.25]], "relaxed_in": "r²SCAN", "starting_structure": "a calculated one from the Alexandria database"}, "values": {"refractive_index_at_long_wavelengths": 1.5, "electronic_permittivity": 2.26, "refractive_index_at_589_nm": 1.51, "birefringence_at_long_wavelengths": 0.002, "birefringence_at_589_nm": 0.002, "abbe_number": 74, "onset_of_direct_absorption_at_1_per_μm_eV": 6.87, "onset_above_band_gap_eV": 1.59, "onset_of_direct_absorption_at_10_per_μm_eV": 7.26, "direct_absorption_at_589_nm_per_μm": 0, "efficiency_of_an_ideal_solar_cell_0.5_μm_thick_by_direct_absorption_percent": 0.0}, "ground_state": {"method": "r²SCAN", "program": "dft", "energy_above_hull_meV_per_atom": 0, "magnetic_order": "none"}, "notes_on_the_results": {"notes": ["Every transition is moved up by 1.28 eV, which makes the least direct gap 5.28 eV, as in HSE06. That is also its band gap.", "The transition across r²SCAN's least direct gap, at Γ, is forbidden or nearly so: its Kane energy 2|p|²/m is under 0.01 eV. The first transition at that point whose mean Kane energy is 1 eV or more lies 1.59 eV higher.", "Direct absorption that is under 1 per μm, but can still matter in a thick piece, begins at the least direct gap of 5.28 eV.", "The polarisations' onsets lie close together: their spread, from where one reaches 1 per μm to where all do, is 0.02 eV.", "Up to 12 eV, the mean ε₂, smoothed by 0.1 eV, has peaks of 1.6 at 8.8 eV, 1.2 at 9.6 eV and 1.0 at 10.7 eV."]}, "run_times": {"this_property": ["HSE06 single point with band energies (10 atoms, 3×3×3 k-mesh, bands at 1 k-point): 11 s on 16 vCPUs (Intel Xeon).", "r²SCAN single point with independent-particle optics (10 atoms, 98 k-points, 85 bands, k·p interpolation between the k-points): 49 s on 4 vCPUs (Intel Xeon).", "r²SCAN single point with independent-particle optics (10 atoms, 98 k-points, 1 k-point for the optics, 20 empty bands): 13 s on 4 vCPUs (Intel Xeon).", "Together these used 7.1 vCPU-minutes."]}}